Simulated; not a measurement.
{"formula": "YAsO3", "space_group": "R3m", "property": "band gap under pressure", "method": {"name": "r²SCAN, from cells of slightly less and more volume with the shape and atoms relaxed, at 0 K", "program": "dft", "known_error": "In our tests of r²SCAN on nine mostly stiff crystals without moments, the gap's dE/d ln V was on average 1.0 eV from the measured one and its dE/dP 7 meV per GPa, though a soft crystal's error per GPa can be many times that."}, "notes": ["The remaining notes are on the crystal's structure and ground state.", "The gap in r²SCAN is typically 20 to 30% too narrow, by our tests."], "caution": "Some of these results are doubtful; see the notes after them.", "structure": {"cell": {"a": 6.092, "c": 8.114}, "sites": [["Y", "3a", 0, 0, 0], ["As", "3a", 0, 0, 0.3554], ["O", "9b", 0.1922, 0.8078, 0.8983]], "relaxed_in": "r²SCAN", "starting_structure": "a calculated one from the Alexandria database"}, "values": {"gap_slope_with_pressure_meV_per_GPa": 2.0, "gap_slope_with_log_volume_eV": -0.13, "least_direct_gap_slope_with_log_volume_eV": -0.09, "hydrostatic_bulk_modulus_GPa": 61.8}, "ground_state": {"method": "r²SCAN", "program": "dft", "energy_above_hull_meV_per_atom": 77, "band_gap_eV": 4.67, "magnetic_order": "none"}, "notes_on_the_results": {"notes": ["With 2% less and more volume (steps of 0.02 in ln V), and the shape and atoms relaxed, the pressure changes by +1.24 and −1.23 GPa, which is a bulk modulus of 61.8 GPa. Each 1% of volume changes a by 0.07% and c by 0.87%.", "The r²SCAN gap changes by +2 meV when squeezed and by −3 meV when stretched, so dE/d ln V is −0.13 eV and dE/dP is 2.0 meV per GPa.", "The least direct gap changes by +1 meV when squeezed and by −3 meV when stretched, so its dE/d ln V is −0.09 eV and its dE/dP is 1.5 meV per GPa. The two sides differ, so that slope is rough.", "A slope of under 1 eV in the volume is within the method's error, so even its sign is unsure."]}, "run_times": {"this_property": ["r²SCAN relaxation in a fixed cell, 5 runs (5 atoms, 500 k-points): from 10 s (1 step) to 20 s (4 steps) on 4 vCPUs (AMD EPYC), summing to 80 s.", "r²SCAN single point with band energies, 3 runs (5 atoms, 108 k-points): from 6 s (bands at 38 k-points) to 7 s (bands at 46 k-points) on 4 vCPUs (AMD EPYC), summing to 19 s.", "Together these used 6.6 vCPU-minutes."]}}